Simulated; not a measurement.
{"formula": "SrPd2SbAs", "space_group": "I4/mmm", "property": "band gap", "method": {"name": "HSE06, without phonons or spin–orbit coupling, but for the values that name the coupling", "program": "dft", "known_error": "In our tests HSE06 closed several narrow gaps, of up to 0.3 eV, and an optical one of 0.75 eV. A zero can also be false where the real crystal has a lower symmetry."}, "values": {"band_gap_eV": 0.0, "band_gap_with_spin_orbit_eV": 0.0}, "structure": {"cell": {"a": 4.548, "c": 21.164}, "sites": [["Sr", "4e", 0, 0, 0.1301], ["Pd", "4c", 0, 0.5, 0], ["Pd", "4e", 0, 0, 0.3024], ["Sb", "4e", 0, 0, 0.4279], ["As", "4d", 0, 0.5, 0.25]], "relaxed_in": "r²SCAN", "starting_structure": "a calculated one, made by putting other elements into a structure from the Materials Project or the Crystallography Open Database and relaxing it with the learned potential PET-OMat"}, "ground_state": {"method": "r²SCAN", "program": "dft", "energy_above_hull_meV_per_atom": 20, "band_gap_eV": 0.0, "band_gap_with_spin_orbit_eV": 0.0, "magnetic_order": "none"}, "notes_on_the_results": {"notes": ["When HSE06 is made self-consistent with spin–orbit coupling, there is still no gap.", "The remaining notes are on the crystal's structure and ground state.", "The crystal lies 20 meV per atom above another structure of this formula, one from OQMD in space group P4/nmm."]}, "run_times": {"this_property": ["HSE06 single point with band energies (10 atoms, 72 k-points, bands at 5 k-points): 88 s on 16 vCPUs (Intel Xeon).", "r²SCAN+SOC single point with band energies (10 atoms, 128 k-points, with a search for the band edges over many further k-points): 13 s on 16 vCPUs (AMD EPYC).", "HSE06+SOC single point with band energies (10 atoms, 72 k-points, bands at 2 k-points): 82 s on 32 vCPUs (AMD EPYC).", "Together these used 71 vCPU-minutes."]}}